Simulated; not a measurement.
{"formula": "InAlN2", "space_group": "Pna2_1", "property": "band gap under pressure", "method": {"name": "r²SCAN, from cells of slightly less and more volume with the shape and atoms relaxed, at 0 K", "program": "dft", "known_error": "In our tests of r²SCAN on nine mostly stiff crystals without moments, the gap's dE/d ln V was on average 1.0 eV from the measured one and its dE/dP 7 meV per GPa, though a soft crystal's error per GPa can be many times that."}, "notes": ["The remaining notes are on the crystal's structure and ground state.", "The gap in r²SCAN is typically 20 to 30% too narrow, by our tests."], "values": {"gap_slope_with_pressure_meV_per_GPa": 29.4, "gap_slope_with_log_volume_eV": -5.13, "least_direct_gap_slope_with_log_volume_eV": -5.13, "hydrostatic_bulk_modulus_GPa": 174}, "structure": {"cell": {"a": 5.714, "b": 6.646, "c": 5.359}, "sites": [["In", "4a", 0.0908, 0.1235, 0], ["Al", "4a", 0.0761, 0.6256, 0.0028], ["N", "4a", 0.0596, 0.6032, 0.3545], ["N", "4a", 0.1042, 0.147, 0.4061]], "relaxed_in": "r²SCAN", "starting_structure": "a calculated one from the Materials Project"}, "ground_state": {"method": "r²SCAN", "program": "dft", "energy_above_hull_meV_per_atom": 14, "band_gap_eV": 2.04, "magnetic_order": "none"}, "notes_on_the_results": {"notes": ["With 2% less and more volume (steps of 0.02 in ln V), and the shape and atoms relaxed, the pressure changes by +3.63 and −3.34 GPa, which is a bulk modulus of 174 GPa. Each 1% of volume changes a by 0.34%, b by 0.33% and c by 0.33%.", "The r²SCAN gap changes by +102 meV when squeezed and by −103 meV when stretched, so dE/d ln V is −5.13 eV and dE/dP is 29.4 meV per GPa.", "The gap stays direct, so the least direct gap has nearly the same slope."]}, "run_times": {"this_property": ["r²SCAN relaxation in a fixed cell, 6 runs (16 atoms, 200 k-points): from 10 s (2 steps) to 18 s (4 steps) on 16 vCPUs (AMD EPYC), summing to 87 s.", "r²SCAN single point with band energies, 3 runs (16 atoms, 48 k-points, bands at 42 k-points): 10 to 21 s each on 4 vCPUs, summing to 52 s.", "Together these used 27 vCPU-minutes."]}}